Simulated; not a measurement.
{"formula": "Y5AgZn2", "space_group": "I4/mcm", "property": "electric field gradients and quadrupole couplings", "method": {"name": "r²SCAN", "program": "dft", "known_error": "In our tests on 74 crystals, 83 quadrupole couplings of various elements lay typically 10% from the measured ones, and within 25% four times in five, though small ones can be far off."}, "notes": ["The gradients are for atoms at rest. Vzz is the tensor's principal value of largest size. A coupling is the size of eQVzz/h, for the isotope's tabulated quadrupole moment Q (Stone, IAEA, INDC(NDS)-0833, 2021). A site's number counts its element's sites in the structure's order."], "caution": "Some of these results are doubtful; see the notes after them.", "values": {"sites": {"Y1": {"Vzz_1e21_V_per_m2": 4.33, "asymmetry": 0.0}, "Y2": {"Vzz_1e21_V_per_m2": 1.95, "asymmetry": 0.29}, "Ag": {"Vzz_1e21_V_per_m2": -3.08, "asymmetry": 0.0}, "Zn": {"Vzz_1e21_V_per_m2": -4.6, "asymmetry": 0.66, "Vzz_axis": "along c", "isotope": "67Zn", "quadrupole_coupling_size_MHz": 13.6, "highest_NQR_line_MHz": 3.8}}}, "structure": {"cell": {"a": 7.381, "c": 15.289}, "sites": [["Y", "4c", 0, 0, 0], ["Y", "16l", 0.1679, 0.6679, 0.1487], ["Ag", "4a", 0, 0, 0.25], ["Zn", "8h", 0.3796, 0.8796, 0]], "relaxed_in": "r²SCAN", "starting_structure": "a calculated one from the Alexandria database"}, "ground_state": {"method": "r²SCAN", "program": "dft", "energy_above_hull_meV_per_atom": 43, "magnetic_order": "none"}, "notes_on_the_results": {"notes": ["At Y1, Y2 and Ag, a coarser mesh of k-points may change the gradient by up to a quarter, or by 0.04 × 10²¹ V/m² where it is small."]}, "run_times": {"this_property": ["r²SCAN single point with electric field gradients, 2 runs (16 atoms): 14 s (245 k-points) and 17 s (432 k-points) on 16 vCPUs (Intel Xeon)."]}}